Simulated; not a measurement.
{"property": "capture of carriers at a defect's level", "host": "wurtzite GaN", "formula": "GaN", "space_group": "P6_3mc", "defect": "Zn on a site of Ga next to a vacancy of Ga", "symbol": "Zn_Ga–v_Ga", "level": "(-1/-2)", "series": ["Capture at the levels of Zn_Ga–v_Ga in wurtzite GaN", "Capture at the (-1/-2) level of Zn_Ga in wurtzite GaN, alone and with a neighbouring defect", "Capture at the (-1/-2) level of v_Ga in wurtzite GaN, alone and with a neighbouring defect"], "method": "Every value is calculated by DFT, and not measured, in our plane-wave PAW DFT code. Each is under its method's name: the screened hybrid HSE06; DD-r²SCAN, which is r²SCAN with a share of 1/ε∞ = 0.184 of unscreened exact exchange; the middle-range hybrid HISS; or plain r²SCAN, whose gap is too narrow. The cell has 156 sites, on r²SCAN's lattice, with one mean-value k-point and smooth cutoffs centred on 480 eV (HSE06 and HISS) and 510 eV (DD-r²SCAN and r²SCAN). Each charge's start came from a search of many sites, shapes and spins in r²SCAN and HSE06, on an earlier build. HSE06 relaxed those starts. To find two states that a downhill path joins, one charge's structure is then given the other charge and relaxed. Each method relaxed both states at those spins, and followed each along the line through the minima, with closed shells kept unpolarised. Lower electronic states were searched for at both minima's structures, and not at the other points. The points take a looser SCF tolerance than the default, which moved a test's energy by under 0.2 meV. Where the carrier leaves its orbital on the defect, the difference of the two curves is extended as a straight line. Levels have Kumagai and Oba's correction (Phys. Rev. B 89, 195205), and count from that method's own band edges. The ions beyond the cell are added, as a second vibration that a point charge displaces, to the relaxation energies, Huang–Rhys factors, light, barriers and cross-sections. Cross-sections follow Alkauskas, Yan and Van de Walle (Phys. Rev. B 90, 075202), on each method's anharmonic curves. All take HSE06's electron–phonon coupling with the bands within 26 meV of the edge, uncorrected for the cell's charge, and a point charge's Sommerfeld factor at HSE06's harmonic mean mass. That analysis is by our own code. There is no spin–orbit coupling, dispersion term, vibrational entropy or narrowing of the gap by vibrations.", "lab_check": {"result": "This kind missed most of the marks that were set before it was compared with measurements. Only its levels passed. The figures are HSE06's, mostly for Si, Ge and GaN, and no gate oxide or silicon nitride was checked.", "levels": "Passed in HSE06 and DD-r²SCAN, and missed in the other two. 55 of 57 were found, and missed by 0.13 eV on average (10% of the gap), and by up to 0.67. DD-r²SCAN's missed by 0.13, HISS's by 0.18 and r²SCAN's by 0.28. Differences within a host missed by 0.14 eV, which is 90% of their mean size, though those over 0.2 eV had the right sign in 93% of pairs. The only three in oxides (Ga₂O₃ and ZnO) were all about 0.4 eV too shallow (34 to 71% of their depth). HSE06's gaps of GaN and AlN are 8% too narrow, and the other hybrids' 5 to 16% too wide. Oxides' gaps may be further off.", "relaxation_energies": "Missed. 20 were too large by 0.17 eV on average (53% of the measured mean), as an offset and not a factor, and the other hybrids' were larger still. In GaN about 0.07 eV of that comes from how the measured ones are defined. Changes within a host were good to 28%, and those over 0.1 eV had the right sign in 96% of pairs. Ten phonon energies were 37% too low, largely as they leave out the ions beyond the cell.", "light": "Missed. All 16 energies were too low, by 0.45 eV on average (17%; DD-r²SCAN's missed by 12% and HISS's by 11%) and by up to 1.3 in ZnO, though changes over 0.2 eV within a host all had the right sign. Ten widths in GaN were within 11% on average, but their order was unreliable.", "cross_sections": "Missed badly. 30 of 44 got a value. The 16 that release under three times their relaxation energy were off by a median factor of 10, and by up to 10⁵. The other 14 were off by a median factor of about 6,000, and by up to 10¹⁰ or more, nearly all too low, as were all 7 at attractive centres.", "barriers": "Missed. The cross-sections' own had a value for only 11, which missed by 0.02 eV on average, or as much as their size. Of the 16 classical barriers on the curves, 8 were under 0.1 eV, and the rest were 0.12 to 2.3 eV. So a high barrier or a small cross-section here doesn't show that the real capture is slow."}, "known_error": "A random sample, of 69 levels of 25 defects, was repeated in HSE06 in a cell about twice as large, at one k-point. In gaps over 2 eV the levels moved by 0.3% of the gap on average, the relaxation energies by 1.5% of their mean and the barriers by 5% of theirs. In narrower gaps those were 1.3%, 7% and 27%, the last mostly in a few cases. Cross-sections typically moved under twofold, but at worst by over 10⁵ (in Ge). By the later, fuller set of those repeats, about one in nine distances between the minima, and one in seven Huang–Rhys factors, moved by 10% or more. Searching 26 crossings in all coordinates changed their barriers by about 20% of their mean, and lowered 5 by over 0.1 eV. In a small cell, VASP's HSE06 repeated 172 sums of the two relaxation energies to 0.3% of their mean in the wider gaps, and to 0.5% in the narrower. In one more it ended in another electronic state, and was 55% higher. A barrier that rests on an extended curve is rough. Searching 61 defects again, with three times the random moves, found a lower state at 7 of their 183 stable charges (4%).", "definitions": "Q is the mass-weighted distance along the straight line from the higher charge's minimum (x = 0) to the lower's (x = 1). A charge's relaxation energy is its energy at the other's structure above its own minimum. Its phonon energy is from the cell's curvature along Q about that minimum, and its Huang–Rhys factor counts the phonons in its relaxation. A barrier on the curves is the least classical energy at which the two states meet, with the carrier at its band's edge. Tunnelling or a crossing off the line can make a real activation energy far lower, and a repulsive centre's field adds to it. Marcus's is (released − λ)²/4λ, for the mean relaxation energy λ, where the two are within twofold. A capture is inverted if it releases more than the final charge's relaxation energy. Light's energies are vertical ones, between the level and that band's edge. They're given where they lie in the gap and both charges keep the carrier on the defect, and don't show that it glows. A width is at half height, for a Gaussian. It takes one vibration along the line for all those in the cell, and so is narrower than they would give wherever soft and stiff ones both take part. A cross-section is for direct capture by many phonons alone, into one final structure, and is the coefficient over √(3kT/m), with the density-of-states mass. It leaves out capture through excited or hydrogen-like states, other vibrations, Auger capture and light, so a real one can be far larger. The carrier is taken to be in its band, though many oxides trap holes by themselves. A host's atom between the sites, with an empty site beside it, has sometimes just swung aside by about 1 Å, with its bonds whole. A small v is a vacancy.", "notes_with_values_in_HSE06_unless_they_name_another_method": ["Some of these results are doubtful; see the notes after them."], "band_gap_eV": {"HSE06": 3.21, "DD-r²SCAN": 3.69, "HISS": 4.06, "r²SCAN": 2.36}, "level_above_valence_band_eV": {"HSE06": 1.67, "DD-r²SCAN": 1.95, "HISS": 2.1, "r²SCAN": 1.23}, "distance_between_the_minima_u½Å": {"HSE06": 1.69, "DD-r²SCAN": 1.75, "HISS": 1.83, "r²SCAN": 1.26}, "longest_move_of_an_atom_Å": {"HSE06": 0.12, "DD-r²SCAN": 0.12, "HISS": 0.12, "r²SCAN": 0.07}, "part_of_each_relaxation_energy_from_ions_beyond_the_cell_eV": 0.14, "states": [{"charge": -1, "net_spin_μB": 3, "structure_in_HSE06": "One Zn lies on a 4-fold site of Ga, with 4 N at 1.97 to 2.04 Å. A 4-fold site of Ga is empty, 3.19 Å from the Zn.", "relaxation_energy_eV": {"HSE06": 0.46, "DD-r²SCAN": 0.52, "HISS": 0.68, "r²SCAN": 0.36}, "phonon_energy_meV": {"HSE06": 33, "DD-r²SCAN": 35, "HISS": 37, "r²SCAN": 33}, "Huang_Rhys_factor": {"HSE06": 11.0, "DD-r²SCAN": 12.0, "HISS": 16.0, "r²SCAN": 8.1}}, {"charge": -2, "net_spin_μB": 2, "structure_in_HSE06": "One Zn lies on a 4-fold site of Ga, with 4 N at 1.97 to 2.05 Å. A 4-fold site of Ga is empty, 3.19 Å from the Zn.", "relaxation_energy_eV": {"HSE06": 0.55, "DD-r²SCAN": 0.62, "HISS": 0.72, "r²SCAN": 0.38}, "phonon_energy_meV": {"HSE06": 36, "DD-r²SCAN": 37, "HISS": 39, "r²SCAN": 36}, "Huang_Rhys_factor": {"HSE06": 13.0, "DD-r²SCAN": 14.0, "HISS": 16.0, "r²SCAN": 8.0}}], "electron_capture": {"reaction": "Zn_Ga–v_Ga(-1) + e⁻ → Zn_Ga–v_Ga(-2)", "centre": "repulsive", "energy_released_eV": {"HSE06": 1.55, "DD-r²SCAN": 1.74, "HISS": 1.96, "r²SCAN": 1.13}, "barrier_rests_on_an_extended_curve_in": "HSE06, DD-r²SCAN, HISS and r²SCAN", "Marcus's_barrier_eV": {"HSE06": 0.53, "DD-r²SCAN": 0.6, "HISS": 0.56, "r²SCAN": 0.4}, "emitted_light_eV": {"HSE06": 0.99, "DD-r²SCAN": 1.12, "HISS": 1.24, "r²SCAN": 0.75}, "its_width_at_0_K_eV": {"HSE06": 0.37, "DD-r²SCAN": 0.4, "HISS": 0.44, "r²SCAN": 0.34}, "absorbed_light_that_frees_the_carrier_eV": {"HSE06": 2.01, "DD-r²SCAN": 2.26, "HISS": 2.64, "r²SCAN": 1.49}, "doubts_on_the_cross_section": "The coupling along the line is very weak, as it is where symmetry forbids it, so other vibrations, or a band just past the edge, may carry the capture.", "direct_multiphonon_cross_section_at_300_K_cm²": {"HSE06": 2e-23, "DD-r²SCAN": 7.5e-24, "HISS": 5.4e-24, "r²SCAN": 3.3e-22}, "its_range_among_the_hybrids_in_decades": 0.6, "in_HSE06": {"coupling_eV_per_u½Å": 0.0015, "coupling_taken_at": "Zn_Ga–v_Ga(-2)", "Sommerfeld_factor_at_300_K": 0.034, "coefficient_at_300_K_cm³_per_s": 5.2e-16, "cross_section_cm²": {"150 K": 1.9e-24, "450 K": 1.3e-22}, "its_activation_energy_near_300_K_eV": 0.11}}, "hole_capture": {"reaction": "Zn_Ga–v_Ga(-2) + h⁺ → Zn_Ga–v_Ga(-1)", "centre": "attractive", "energy_released_eV": {"HSE06": 1.67, "DD-r²SCAN": 1.95, "HISS": 2.1, "r²SCAN": 1.23}, "barrier_rests_on_an_extended_curve_in": "HISS and r²SCAN", "barrier_on_the_curves_eV": {"DD-r²SCAN": "not found, as too few points count"}, "Marcus's_barrier_eV": {"HSE06": 0.66, "DD-r²SCAN": 0.84, "HISS": 0.69, "r²SCAN": 0.51}, "emitted_light_eV": {"HSE06": 1.2, "DD-r²SCAN": 1.43, "HISS": 1.42, "r²SCAN": 0.87}, "its_width_at_0_K_eV": {"HSE06": 0.33, "DD-r²SCAN": 0.33, "HISS": 0.41, "r²SCAN": 0.33}, "absorbed_light_that_frees_the_carrier_eV": {"HSE06": 2.22, "DD-r²SCAN": 2.57, "HISS": 2.82, "r²SCAN": 1.61}, "doubts_on_the_cross_section": "In HSE06 the capture releases over three times its relaxation energy, where one vibration gives far too little, and other routes usually take over. An attractive centre often captures much faster through its hydrogen-like states.", "direct_multiphonon_cross_section_at_300_K_cm²": {"HSE06": 3.2e-21, "HISS": 1.2e-20, "r²SCAN": 4.6e-18}, "its_range_among_the_hybrids_in_decades": 0.6, "in_HSE06": {"coupling_eV_per_u½Å": 0.02, "coupling_taken_at": "Zn_Ga–v_Ga(-1)", "Sommerfeld_factor_at_300_K": 23.0, "coefficient_at_300_K_cm³_per_s": 3.2e-14, "cross_section_cm²": {"150 K": 2.9e-21, "450 K": 6.9e-21}, "its_activation_energy_near_300_K_eV": 0.03}}, "agreement_between_methods": {"the_level_lies": {"in the gap's upper half": "HSE06, DD-r²SCAN, HISS and r²SCAN"}, "the_lower_barrier_on_the_curves_is": {"the electron's": "HSE06, HISS and r²SCAN"}, "the_electron's_capture_is": {"inverted": "HSE06, DD-r²SCAN, HISS and r²SCAN"}, "the_hole's_capture_is": {"inverted": "HSE06, DD-r²SCAN, HISS and r²SCAN"}, "range_of_λ_among_the_hybrids_as_percent_of_its_mean": 33}, "atoms_in_HSE06": {"orbital_that_takes_the_carrier": "By Löwdin's projections at x = 0.5 and one k-point, which can make like atoms differ, it has 55% on N6 (mostly p) and 19% on N4 (mostly p), and 4% on the half of the atoms that is furthest from the defect.", "bonds_and_near_distances_that_change_most_Å_from_-1_to_-2": ["N7–N6 3.608 → 3.522", "N1–N6 3.541 → 3.455", "Ga2–N6 1.927 → 1.853", "Ga1–N6 1.933 → 1.866", "Ga3–N6 1.925 → 1.860", "N1–N4 3.403 → 3.457", "N8–Ga1 1.926 → 1.963", "N10–Ga3 1.953 → 1.989", "Ga1–N9 1.943 → 1.976"], "shortest_distances_between_a_vacancy's_neighbours_Å": ["N–N 3.40 → 3.46 (3.18 in the perfect crystal)", "N–N 3.45 → 3.42 (3.18 in the perfect crystal)", "N–N 3.54 → 3.46 (3.18 in the perfect crystal)", "N–N 3.48 → 3.53 (3.18 in the perfect crystal)", "N–N 3.61 → 3.52 (3.18 in the perfect crystal)", "N–N 3.60 → 3.63 (3.18 in the perfect crystal)"], "columns": "atom | place at x = 0, in Å from the defect's middle | move to x = 1, in Å | moments at x = 0 and 1, in μB | Bader charges likewise", "nearest_atoms": ["Zn1 | -0.81 0.47 1.29 | 0.00 0.00 0.00 | 0.03 0.03 | 1.14 1.13", "N1 | 0.86 -0.50 0.89 | 0.00 0.00 0.02 | 0.74 0.75 | -1.22 -1.21", "N2 | -0.78 2.38 0.65 | 0.00 0.00 0.00 | 0.00 0.00 | -1.67 -1.68", "N3 | -2.45 -0.51 0.65 | 0.00 0.00 0.00 | 0.00 0.00 | -1.67 -1.68", "N4 | 2.48 0.48 -1.94 | 0.04 0.04 -0.01 | 0.18 0.04 | -1.59 -1.65", "N5 | -0.78 0.45 3.33 | 0.00 0.00 0.00 | 0.04 0.03 | -1.66 -1.67", "N6 | 0.81 -2.54 -2.00 | -0.02 0.11 0.06 | 0.72 0.04 | -1.25 -1.65", "N7 | -1.00 0.57 -2.01 | -0.01 0.01 0.00 | 0.74 0.75 | -1.23 -1.22", "Ga1 | 0.82 -2.30 -3.92 | 0.00 0.00 0.11 | 0.03 0.00 | 1.70 1.68", "Ga2 | -0.82 -3.23 -1.26 | 0.07 0.02 -0.04 | 0.03 0.00 | 1.69 1.68", "Ga3 | 2.45 -3.23 -1.27 | -0.09 0.04 -0.03 | 0.02 0.00 | 1.70 1.69", "N8 | 0.82 -0.47 -4.52 | 0.01 -0.01 0.00 | 0.01 0.01 | -1.67 -1.68", "N9 | 2.41 -3.23 -4.53 | 0.00 0.00 0.00 | 0.01 0.00 | -1.69 -1.69", "N10 | 2.41 -5.08 -1.92 | 0.01 -0.01 0.01 | 0.03 0.00 | -1.68 -1.70"]}, "curves_in_HSE06": {"columns": "x | Q in u½Å | the cell's energy in eV above its own minimum, of Zn_Ga–v_Ga(-1) | of Zn_Ga–v_Ga(-2). Brackets mark a point that the curve leaves out, as one charge's electrons are changing their state there or before it, and a dash one that wasn't obtained.", "points": ["-2.60 | -4.39 | 2.586 | –", "-1.90 | -3.20 | 1.392 | –", "-1.24 | -2.09 | 0.600 | –", "-0.62 | -1.05 | 0.149 | (0.761)", "0.00 | 0.00 | 0.000 | 0.412", "0.25 | 0.42 | 0.023 | 0.242", "0.50 | 0.84 | 0.089 | 0.110", "0.75 | 1.26 | 0.191 | 0.028", "1.00 | 1.69 | 0.319 | 0.000", "1.56 | 2.63 | 0.700 | 0.146", "2.13 | 3.60 | 1.298 | 0.606", "2.71 | 4.58 | (2.198) | 1.403", "3.33 | 5.61 | – | 2.600"]}, "host_crystal": {"primitive_cell_Å": ["3.1839 0.0000 0.0000", "-1.5920 2.7574 0.0000", "0.0000 0.0000 5.1846"], "supercell_matrix": [[3, -1, 1], [-2, -3, 2], [1, -2, -2]], "nearest_image_Å": 12.6, "means_over_directions_in_r²SCAN": {"optical_permittivity": 5.43, "static_permittivity": 9.95, "mean_longitudinal_optical_phonon_meV": 91}, "masses_of_one_band_and_valley_in_HSE06": {"electron": {"density_of_states": 0.2, "harmonic_mean": 0.2}, "hole": {"density_of_states": 1.4, "harmonic_mean": 0.51}}}, "notes_on_the_results": {"notes_with_values_in_HSE06_unless_they_name_another_method": ["In the search for starts Zn_Ga–v_Ga(-1) had another spin within 0.1 eV, so its spin is undecided.", "In the search for starts this pair at -2 lay above its separated parts at every Fermi level, so there it isn't bound, and would last only while they can't move.", "In HSE06 and DD-r²SCAN the carrier moves to other atoms on the way to the valence band, and the curves follow it. Its first orbital might give a lower barrier."]}, "run_times": ["HSE06 relaxation and search for lower electronic states in our DFT code, 3 runs (155 atoms): 25 to 33 s each on one H100.", "HSE06 in our DFT code: both charges' relaxations, the points of both curves, and the searches for lower electronic states (155 atoms): 194 s on one H100.", "HSE06 relaxation of the perfect supercell, and band edges in the primitive cell, in our DFT code (156 atoms): 19 s on one H200.", "HSE06 electron–phonon couplings with the band edges in our DFT code (155 atoms): 157 s on one H100.", "DD-r²SCAN in our DFT code: both charges' relaxations, the points of both curves, and the searches for lower electronic states (155 atoms): 251 s on one H100.", "DD-r²SCAN relaxation of the perfect supercell, and band edges in the primitive cell, in our DFT code (156 atoms): 17 s on one H200.", "HISS in our DFT code: both charges' relaxations, the points of both curves, and the searches for lower electronic states (155 atoms): 263 s on one H100.", "HISS relaxation of the perfect supercell, and band edges in the primitive cell, in our DFT code (156 atoms): 28 s on one H200.", "r²SCAN in our DFT code: both charges' relaxations, the points of both curves, and the searches for lower electronic states (155 atoms): 1,089 s on 32 vCPUs (AMD EPYC 9755).", "r²SCAN relaxation of the perfect supercell, and band edges in the primitive cell, in our DFT code (156 atoms): 12 s on one H200."]}